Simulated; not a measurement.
{"formula": "BaIF", "space_group": "P4/nmm", "property": "lattice thermal conductivity", "of": {"temperature_K": 600}, "method": {"name": "the phonons' Boltzmann equation with three-phonon, four-phonon and isotope scattering, and wave-like tunnelling between branches, on forces from r²SCAN+rVV10", "program": "The DFT code, phono3py 4.13 and FourPhonon 1.3, with our own scripts for the force constants", "known_error": "In our test of r²SCAN near 300 K on 7 crystals with such strongly damped phonons, it was typically a factor of 1.4 from the measured value, and mostly too low."}, "notes": ["The conductivity is a mean over directions, for the perfect lattice as it is at 0 K, whether or not that survives to this temperature.", "The force constants were fitted to the forces in 108 randomly displaced supercells, with Born charges found by perturbation theory with r²SCAN.", "The strongest bonds set the cubic forces' share, which says little of a loosely held atom.", "The carriers' medians are weighted by the heat that each mode carries, and that of the free path needn't be the product of the other two. These medians follow whichever modes still carry the heat, so more scattering can raise them.", "Branches are counted from the lowest at each wavevector.", "The phonons' mesh has 2,025 wavevectors, and a listed mode's share of the heat is that of all its equivalent wavevectors together. The modes nearest Γ also stand for the longer waves that the mesh misses, so their shares, and those of the lowest frequencies, depend on the mesh. The four-phonon rates are sampled at random, so the lifetime and share of a mode that is scattered mostly that way can be far off.", "Tunnelling between branches is in the conductivity, and is left out of the shares of the heat and of the medians.", "Wavevectors q are in the reciprocal axes of the conventional cell.", "The values leave out spin–orbit coupling.", "The remaining notes are on the crystal's structure and ground state.", "The gap of a halide in r²SCAN+rVV10 is typically 25 to 35% too narrow, by our tests.", "With spin–orbit coupling a gap in r²SCAN+rVV10 is usually too narrow, so it needn't be nearer the real one than the gap without."], "caution": "Some of these results are doubtful; see the notes after them.", "structure": {"origin_choice": 2, "cell": {"a": 4.656, "c": 7.885}, "sites": [["Ba", "2c", 0.25, 0.25, 0.1692], ["I", "2c", 0.25, 0.25, 0.6528], ["F", "2a", 0.75, 0.25, 0]], "relaxed_in": "r²SCAN+rVV10", "starting_structure": "a measured one from the Crystallography Open Database"}, "values": {"conductivity_W_per_m_K": 1.0, "conductivity_by_axis_W_per_m_K": {"a": 1.2, "b": 1.2, "c": 0.69}, "isotopically_pure_conductivity_W_per_m_K": 1.0, "conductivity_in_100_nm_grains_W_per_m_K": 0.92, "conductivity_by_axis_within_one_100_nm_grain_W_per_m_K": {"a": 1.1, "b": 1.1, "c": 0.64}, "frequency_below_which_heat_is_carried_in_100_nm_grains_cm-1": {"50%": 53, "90%": 94}, "percent_of_heat_by_the_lowest_three_branches_in_100_nm_grains": 56, "lattice_thermal_diffusivity_mm2_per_s": 0.72, "isochoric_heat_capacity_MJ_per_m3_K": 1.44, "heat_carriers": {"median_free_path_nm": 4.7, "median_speed_km_per_s": 1.7, "median_lifetime_ps": 2.8, "percent_of_heat_capacity_that_carries_half_the_heat": 4.2}, "frequency_below_which_heat_is_carried_cm-1": {"50%": 48, "90%": 91}, "percent_of_heat_by_frequency_cm-1": {"0 to 20": 16, "20 to 40": 25, "40 to 60": 18, "60 to 80": 23, "80 to 100": 10, "100 to 120": 2, "120 to 140": 1, "over 140": 4}, "percent_of_heat_by_branch": {"1": 20, "2": 19, "3": 22, "4": 6, "5": 9, "6": 8, "7 to 18": 17}, "modes_that_carry_the_most_heat": [{"branch": 3, "at": "q = (1/15, 0, 0)", "equivalent_wavevectors": 4, "frequency_cm-1": 16, "speed_km_per_s": 3.4, "lifetime_ps": 48, "percent_of_heat": 5.3}, {"branch": 3, "at": "q = (1/15, 0, 1/9)", "equivalent_wavevectors": 8, "frequency_cm-1": 22, "speed_km_per_s": 3.3, "lifetime_ps": 9.5, "percent_of_heat": 1.7}, {"branch": 1, "at": "q = (1/15, 1/15, 0)", "equivalent_wavevectors": 4, "frequency_cm-1": 12, "speed_km_per_s": 1.8, "lifetime_ps": 46, "percent_of_heat": 1.2}, {"branch": 1, "at": "q = (1/15, 0, 0)", "equivalent_wavevectors": 4, "frequency_cm-1": 10, "speed_km_per_s": 2.0, "lifetime_ps": 27, "percent_of_heat": 1.1}, {"branch": 2, "at": "q = (1/15, 1/15, 1/9)", "equivalent_wavevectors": 8, "frequency_cm-1": 15, "speed_km_per_s": 1.9, "lifetime_ps": 20, "percent_of_heat": 1.1}, {"branch": 2, "at": "q = (1/15, 0, 0)", "equivalent_wavevectors": 4, "frequency_cm-1": 11, "speed_km_per_s": 2.2, "lifetime_ps": 22, "percent_of_heat": 1.1}, {"branch": 3, "at": "q = (1/15, 1/15, 1/9)", "equivalent_wavevectors": 8, "frequency_cm-1": 29, "speed_km_per_s": 3.4, "lifetime_ps": 6.1, "percent_of_heat": 1.0}, {"branch": 2, "at": "q = (1/15, 0, 1/9)", "equivalent_wavevectors": 8, "frequency_cm-1": 14, "speed_km_per_s": 2.1, "lifetime_ps": 14, "percent_of_heat": 1.0}], "heat_capacity_weighted_anharmonic_linewidth_percent_of_frequency": 6.8, "cubic_forces_at_classical_thermal_displacements_percent_of_harmonic": 28, "four_phonon_percent_of_heat_carrying_phonons_scattering": 23, "tunnelling_percent_of_conductivity": 13}, "ground_state": {"method": "r²SCAN+rVV10", "program": "dft", "energy_above_hull_meV_per_atom": 0, "magnetic_order": "none"}, "notes_on_the_results": {"notes": ["The conductivity would be 34% higher without four-phonon scattering, and 1% lower in the relaxation-time approximation.", "Our own correction for the longest sound waves, which phono3py's mesh samples poorly, gives 6% of the conductivity.", "The grains' walls are taken to scatter every phonon. The conductivity in grains includes 0.13 W/(m K) of tunnelling, which was calculated again with the walls' scattering added to the modes' widths. The values by axis within one grain include tunnelling.", "Tunnelling isn't calculated again for the mean values without four-phonon scattering and with one isotope of each element, but is held at 0.13 W/(m K).", "By the fitted force constants, the lowest optical mode at Γ is 69 cm⁻¹, moving the atoms mostly perpendicular to c, with 66% of its kinetic energy on I and 34% on Ba; and the lowest mode of the waves that double the cell, at Z, is 34 cm⁻¹, moving the atoms mostly perpendicular to c, with 63% of its kinetic energy on Ba and 29% on I. Under 40 cm⁻¹ the fit can be off by tens of cm⁻¹, and can hide a weak instability. A mode can be low because its atoms are heavy, so these shares needn't show which atom is held most loosely.", "At 600 K its phonons are strongly damped. Heat then also shifts their frequencies, which is left out, and can change the value by a third or more.", "A separate calculation of its harmonic spectrum, by frozen waves, found no imaginary mode at its own wavevectors."]}, "run_times": {"this_property": ["Drawing of randomly displaced supercells: 1 s on 4 vCPUs (AMD EPYC).", "r²SCAN+rVV10 single point, 88 runs: from 7 s (18 atoms, 6 k-points) to 27 s (30 atoms, 6 k-points) on 4 vCPUs (AMD EPYC), summing to 21 min.", "r²SCAN+rVV10 single point, 24 runs (30 atoms): from 7 s to 10 s (both of those: 2×2×2 k-mesh) on 16 vCPUs (AMD EPYC), summing to 3.5 min.", "r²SCAN DFPT permittivity and Born charges with their ground state (6 atoms, 75 k-points, further k-points of its own for the field's response): 19 s on 4 vCPUs (AMD EPYC).", "phono3py and FourPhonon, phonon Boltzmann transport with three-phonon scattering and randomly sampled four-phonon processes, after a fit of force constants to given forces (6 atoms, 2,025 three-phonon q-points): 3.2 min on 16 vCPUs (Intel Xeon).", "Together these used 3.2 vCPU-hours."]}}